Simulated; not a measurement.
{"formula": "CsInTe2", "space_group": "C2/c", "property": "relaxed structure and ground state", "method": {"name": "r²SCAN+D3", "program": "dft", "in_general": "The crystal is relaxed with density functional theory in a plane-wave PAW code, using r²SCAN+D3, with spin. That is r²SCAN, a meta-GGA functional, with the D3(BJ) correction for dispersion forces. DFT starts from a learned potential's guess (PET-MAD or PET-OMat) where that lies near the starting structure, and from the starting structure too where the guess goes far. A few collinear magnetic orders are tried wherever a moment survives, and the relaxation keeps the starting symmetry unless such an order lowers it. All this is at 0 K, for perfectly ordered crystals, without zero-point energy, spin–orbit coupling or a Hubbard U. D3 adds an attraction between pairs of atoms, whose strength goes by their elements and their numbers of neighbours. It is used with Becke–Johnson damping and without its three-body term. D4 has one, but its pair terms differ too, since they depend on charges and have other fitted numbers. In the binding between layers, chains or molecules, that difference outweighed the triples in about half of 38 crystals that we compared. For some elements the pairs' strength can change abruptly with the number of neighbours, which put steps of up to 75 meV per atom in the energies of their measured crystals as we scaled the cells. Such steps turned up with Cr, Mn, Fe, Co, Ni, Ge, Mo, Tc, Ru, Pd, In, Sn, W, Re, Tl and Pb, though seldom with some of them.", "caveats": ["Spin–orbit coupling, which is left out, may narrow this gap. In our tests on 257 tellurides, pooled over methods from PBE and r²SCAN to hybrids and G₀W₀, it took 0.2 eV off the gap in the median, and up to 0.6."]}, "notes": ["The dispersion term of r²SCAN+D3 can change abruptly with an atom's number of neighbours. As we scaled measured crystals' cells, this put steps of up to 5 meV per atom in the energies of some with In. We didn't check this crystal or its elements' references for such a step. One could make its cell and energy wrong."], "structure": {"cell": {"a": 12.439, "b": 12.439, "c": 18.163, "beta": 99.75}, "sites": [["Cs", "8f", 0.0349, 0.1861, 0.3961], ["Cs", "8f", 0.2163, 0.4362, 0.1124], ["In", "8f", 0.1029, 0.1884, 0.6646], ["In", "8f", 0.1458, 0.4374, 0.8338], ["Te", "4e", 0, 0.4212, 0.25], ["Te", "4e", 0, 0.9521, 0.25], ["Te", "8f", 0.0465, 0.3133, 0.9315], ["Te", "8f", 0.2048, 0.0616, 0.5684], ["Te", "8f", 0.2348, 0.1871, 0.2511]], "relaxed_in": "r²SCAN+D3", "starting_structure": "a measured one from the Crystallography Open Database", "before_relaxation": {"space_group": "C2/c", "cell": {"a": 12.355, "b": 12.362, "c": 18.105, "beta": 99.89}, "sites": [["Cs", "8f", 0.0361, 0.1874, 0.3966], ["Cs", "8f", 0.2154, 0.4372, 0.1108], ["In", "8f", 0.1031, 0.1877, 0.6654], ["In", "8f", 0.1458, 0.4369, 0.8336], ["Te", "4e", 0, 0.4222, 0.25], ["Te", "4e", 0, 0.9527, 0.25], ["Te", "8f", 0.0461, 0.3127, 0.9304], ["Te", "8f", 0.2049, 0.0614, 0.5698], ["Te", "8f", 0.235, 0.1878, 0.2507]]}}, "values": {"volume_Å3_per_atom": 43.28, "density_g_per_cm3": 4.82, "formation_energy_eV_per_atom": -0.921, "band_gap_eV": 1.93, "least_direct_gap_eV": 1.93, "magnetic_order": "none"}, "measured": ["Measured at an unlisted temperature: a = 12.355 Å, b = 12.362 Å, c = 18.105 Å and β = 99.89° (Lin et al., Inorganic Chemistry, 2013; COD 4336326). The relaxed volume is 1.7% larger. In the measured cell, the relaxed fractional coordinates put every atom within 0.04 Å of its measured place."], "notes_on_the_results": {"notes": ["Relaxed CsInTe₂: space group C2/c, 32 atoms in the primitive cell, 43.28 Å³ per atom, 4.82 g/cm³", "Neighbours: Cs1 has 8 Te (6 at 3.80 to 3.92 and 2 at 4.41 to 4.48 Å) and 2 Cs at 4.39 and 4.41 Å. Cs2 has 8 Te at 3.90 to 4.49 Å and 2 Cs at 4.39 and 4.41 Å. In1 and In2 have 4 Te at 2.79 to 2.81 Å [InTe₄ tetrahedron, angles 103 to 114°]. Te1, Te2 and Te5 have 2 In at 2.79 Å (102° apart) and 4 Cs at 3.91 to 3.98 Å. Te3 and Te4 have 2 In at 2.79 to 2.81 Å (103 to 104° apart) and 4 Cs (2 at 3.80 to 3.91 and 2 at 4.41 to 4.49 Å).", "Formation energy: −0.921 eV per atom, from bcc Cs (space group Im-3m), fcc In (space group Fm-3m, not its usual form) and trigonal Te (space group P3_121).", "Magnetism: no moments survive from a start with parallel spins.", "Band gap (r²SCAN+D3): 1.93 eV, direct, at Γ. Spin–orbit coupling, which is left out, may narrow this gap. In our tests on 257 tellurides, pooled over methods from PBE and r²SCAN to hybrids and G₀W₀, it took 0.2 eV off the gap in the median, and up to 0.6."]}, "run_times": {"this_calculation": ["The learned potential PET-MAD, first guess at the structure, which DFT may not use (32 atoms): 13 s on 4 vCPUs (AMD EPYC).", "r²SCAN+D3 single point (32 atoms, 9 k-points, spin-polarised): 59 s on 16 vCPUs (Intel Xeon).", "r²SCAN+D3 relaxation, 2 runs (32 atoms): 35 s (30 k-points, 2 steps) and 53 s (9 k-points, 6 steps) on 16 vCPUs (Intel Xeon).", "r²SCAN+D3 single point with band energies, 2 runs (32 atoms, 9 k-points): 47 s (bands at 29 k-points) and 54 s (bands at 46 k-points) on 16 vCPUs.", "s-dftd3, D3 dispersion energies at several volumes (32 atoms): 1 s on 4 vCPUs (Intel Xeon).", "Together these used 67 vCPU-minutes."]}}